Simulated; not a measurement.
{"formula": "CdZnTe2", "space_group": "Cm", "property": "point defect", "of": {"defect": "Mn on Zn's site", "site": ["Zn", "2a", 0.4938, 0, 0.4858]}, "method": {"name": "HSE06 supercell at one k-point, with the atoms held where r²SCAN+rVV10 left them after a search in PBEsol, and corrected for its size", "program": "VASP 6.6.1, with our DFT code for the band gap and the permittivities, and pydefect 0.10.1 for the correction", "known_error": "Twelve levels of V to Ni in five semiconductors, none an oxide or halide, lay 0.2 eV too near the valence band on average and up to 0.75."}, "notes": ["Charges from +3 to −1 were calculated, in a supercell of 48 atoms whose images lie 11.8 Å apart. There, at one mean-value k-point, away from Γ, VASP relaxed 27 defect structures with PBEsol, and then, with r²SCAN+rVV10, the best at each charge that the defect held. A relaxation stops, often at its first step in the second functional, once it is predicted to gain under 4 meV more in the first or 8 meV in the second, and that gain is counted. One that runs out of steps may have up to 50 meV left. The size correction (after Kumagai and Oba) uses a static permittivity of 10.5 to 10.6 by axis. Of two sites it is on the one that is lowest at a charge of +3, by 0.06 eV in PBEsol. Its other charges were started only there, and on another site its levels may differ.", "Where Mn has a partly filled d or f shell, its levels are less sure, since its structures and spins are r²SCAN's, and a hybrid too can misplace such a shell.", "Only the nearest neighbours are listed, so longer bonds may be left out.", "The remaining notes are on the crystal's structure and ground state.", "The gap in r²SCAN+rVV10 is typically 20 to 30% too narrow, by our tests.", "With spin–orbit coupling a gap in r²SCAN+rVV10 is usually too narrow, so it needn't be nearer the real one than the gap without."], "caution": "Some of these results are doubtful; see the notes after them.", "values": {"host_band_gap_eV": 1.83, "stable_charges": [0], "transition_levels": []}, "structure": {"cell": {"a": 14.74, "b": 4.433, "c": 7.747, "beta": 99.74}, "sites": [["Cd", "2a", 0, 0, 0], ["Cd", "2a", 0.2449, 0, 0.7371], ["Zn", "2a", 0.4938, 0, 0.4858], ["Zn", "2a", 0.7488, 0, 0.2468], ["Te", "2a", 0.1938, 0, 0.0712], ["Te", "2a", 0.4383, 0, 0.7911], ["Te", "2a", 0.6753, 0, 0.5347], ["Te", "2a", 0.9306, 0, 0.3174]], "relaxed_in": "r²SCAN+rVV10", "starting_structure": "a calculated one from the Alexandria database"}, "ground_state": {"method": "r²SCAN+rVV10", "program": "our DFT code", "energy_above_hull_meV_per_atom": 8, "magnetic_order": "none"}, "notes_on_the_results": {"notes": ["VASP then ran HSE06 on one of the defect's structures and on the perfect cell, with the atoms held. Those are the states that were stable in r²SCAN or might become so, and the hybrid hasn't tested any other charge. The valence-band top is the perfect cell's highest level, moved by r²SCAN's step from its k-point to the true top, and the gap of 1.8 eV is HSE06's by our DFT code. These values leave out spin–orbit coupling, which narrows the ground state's gap by 0.25 eV.", "The defect is neutral at every Fermi level, with no level found in the gap. No positive state was found to be stable in the gap. No negative state was found to be stable in the gap.", "Counting from the valence-band top, the study from r²SCAN+rVV10's energies, in the same gap, has no level in the gap.", "At a charge of 0, with five unpaired electrons and 98% of the atoms' spin on one Mn, it has 4 Te at 2.70 to 2.73 Å, where Zn had 4 Te at 2.63 to 2.66 Å.", "Another form of this crystal is 4 meV per atom lower, so this one may be unstable to a distortion that this supercell can't hold."]}, "run_times": {"this_property": ["Our DFT code, r²SCAN single point, 2 runs (8 atoms): 8 s (36 k-points) and 20 s (160 k-points) on 4 vCPUs (AMD EPYC).", "Our DFT code, r²SCAN single point with band energies, 3 runs (8 atoms): from 9 s (36 k-points, bands at 11 k-points) to 29 s (36 k-points, bands at 100 k-points) on 4 vCPUs (AMD EPYC), summing to 56 s.", "Our DFT code, HSE06 single point (8 atoms, 72 k-points): 2.2 min on 16 vCPUs (AMD EPYC).", "Our DFT code, r²SCAN DFPT Γ-point phonons, permittivity and Born charges with their ground state (8 atoms, 96 k-points, 432-point k-mesh for the density and further k-points of its own for the field's response): 3.7 min on 16 vCPUs (AMD EPYC).", "pydefect, finite-size charge corrections, 27 runs: 2 to 4 s each on 4 vCPUs (AMD EPYC), summing to 76 s.", "Its runs, timed or not, include those on the perfect crystal, and the semilocal search for the defect's structures."]}}